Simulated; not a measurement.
{"formula": "K2NpBr2Cl4", "space_group": "C2/m", "property": "refractive index and optical absorption", "method": {"name": "r²SCAN+rVV10 by independent particles, moved to HSE06's gap, without excitons, local fields, phonons or spin–orbit coupling", "program": "dft", "known_error": "We have no test on magnets, and in our tests on 54 other crystals with direct gaps over 1.2 eV, it missed the refractive index measured below the gap by 3% on average."}, "notes": ["In a magnet one shift for all transitions is crude, and those within an ion's own shell, which colour many such crystals, are missing. With Np, spin–orbit coupling could lower the edge by anything from almost nothing to about 1.2 eV, and no value from this spectrum is corrected for that. If p, d or f levels of Np form a band edge, spin–orbit coupling mixes them, which can brighten a weak or forbidden transition, though not one that parity forbids. r²SCAN+rVV10 misplaces the f levels of Np, so the transitions from or to them are unreliable.", "Spin–orbit coupling, which is left out, splits a partly filled f shell, and may change the gap and this spectrum markedly.", "The onsets share the error of HSE06's gap. We have no test on such magnets, and in our tests on four magnetic dioxides of actinides HSE06 missed the measured gap by 0.3 eV on average.", "Coordinates of k are in the reciprocal axes of the conventional cell.", "The remaining notes are on the crystal's structure and ground state.", "A partly filled 5f shell has several states in r²SCAN, and a calculation can end in one that is up to 0.1 eV per atom above the lowest, with another gap and another ranking of the magnetic orders. An order of the 5f electrons can distort a crystal far more here than it really does: in our tests it strained a cubic one by 3.5%.", "The ground state's moments on neptunium are the spins alone, without the orbital moments that spin–orbit coupling brings. The real moments on neptunium, and their order, may be quite different, or they may vanish.", "r²SCAN puts the filled 5f levels of neptunium too high and the empty ones too low, so the real gap may be much wider than r²SCAN's, as it was by 1.5 to 2 eV in our tests of three dioxides.", "With spin–orbit coupling a gap in r²SCAN+rVV10 is usually too narrow, so it needn't be nearer the real one than the gap without.", "r²SCAN+rVV10 can choose the wrong magnetic order, or give one to a crystal that really has none."], "caution": "The crystal's structure or ground state is in some doubt; see the notes after the results.", "structure": {"cell": {"a": 12.799, "b": 7.18, "c": 7.429, "beta": 124.75}, "sites": [["K", "4i", 0.2419, 0, 0.7104], ["Np", "2a", 0, 0, 0], ["Br", "4i", 0.2553, 0, 0.1635], ["Cl", "8j", 0.0475, 0.2514, 0.2895]], "relaxed_in": "r²SCAN+rVV10", "starting_structure": "a calculated one from the Alexandria database"}, "values": {"refractive_index_at_long_wavelengths": 1.73, "electronic_permittivity": 3.0, "refractive_index_at_589_nm": 1.77, "refractive_index_at_589_nm_by_polarisation": {"along b": 1.75, "at 5° from c": 1.75, "nearly perpendicular to the bc plane": 1.8}, "birefringence_at_long_wavelengths": 0.042, "birefringence_at_589_nm": 0.05, "abbe_number": 31, "onset_of_direct_absorption_at_1_per_μm_eV": 3.54, "onset_above_band_gap_eV": 0.16, "onset_of_direct_absorption_at_10_per_μm_eV": 4.59, "direct_absorption_at_589_nm_per_μm": 0, "efficiency_of_an_ideal_solar_cell_0.5_μm_thick_by_direct_absorption_percent": 0.7}, "ground_state": {"method": "r²SCAN+rVV10", "program": "dft", "energy_above_hull_meV_per_atom": 12, "magnetic_order": "ferromagnetic", "kind_of_order_is_decided_in_this_method": false}, "notes_on_the_results": {"notes": ["Every transition is moved up by 1.67 eV, which makes the least direct gap 3.41 eV, as in HSE06. That is also its band gap, to within 0.02 eV.", "The transition across r²SCAN+rVV10's least direct gap, at the zone-boundary point k = (0, 0, 0.5), is forbidden or nearly so: its Kane energy 2|p|²/m is under 0.01 eV. The first transition at that point whose mean Kane energy is 1 eV or more lies 2.93 eV higher.", "The polarisations' onsets lie close together: their spread, from where one reaches 1 per μm to where all do, is 0.04 eV.", "Up to 10 eV, the mean ε₂, smoothed by 0.1 eV, has 5 peaks, of which the lowest in energy and the most prominent are 0.13 at 3.6 eV, 0.89 at 4.7 eV, 3.5 at 6.4 eV and 2.4 at 8.1 eV.", "The remaining notes are on the crystal's structure and ground state.", "The crystal's relaxation began in space group I4/mmm with 9 atoms in the primitive cell, and didn't keep that symmetry.", "The magnetic order is undecided, since the lowest states are too close to rank with confidence."]}, "run_times": {"this_property": ["HSE06 single point with band energies, 2 runs (9 atoms, 3×3×3 k-mesh, bands at 7 k-points, spin-polarised): 2.3 to 3.6 min each on 16 vCPUs (Intel Xeon).", "PBEsol+U single point, 3 runs (9 atoms, 2×2×2 k-mesh, spin-polarised): 8 to 38 s each on 4 vCPUs (Intel Xeon), summing to 71 s.", "PBEsol+U search for the lowest filling of the orbitals (9 atoms, 2×2×2 k-mesh, spin-polarised, light settings): 1.8 min on 4 vCPUs (Intel Xeon).", "r²SCAN+rVV10 single point with independent-particle optics, 2 runs (9 atoms, 144 k-points, spin-polarised): 47 s (1 k-point for the optics, 30 empty bands) and 4.1 min (62 empty bands, k·p interpolation between the k-points) on 16 vCPUs (Intel Xeon).", "Together these used 3.1 vCPU-hours."]}}